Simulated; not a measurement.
{"formula": "RbVO(P2O7)", "space_group": "P2_1/c", "property": "doping limits", "method": {"name": "r²SCAN supercells of the charged native defects, at one k-point, corrected for their size, and set against HSE06's band edges", "program": "VASP 6.6.1, with our DFT code for the band edges and the permittivity, and pydefect 0.10.1 for the correction", "known_error": "Where two crystals' limits differed by 0.75 eV or more, the one with the lower value had reached the higher measured carrier density in 26 of 26 p-type pairs, mostly against three oxides, and 36 of 47 n-type ones, and in wide gaps the limits can be too hopeful by 0.7 eV or more."}, "notes": ["A limit is the Fermi level at which the first of these native defects costs nothing, and says nothing of whether a dopant dissolves or is shallow.", "Aligned by the mean electrostatic potential, HSE06's valence-band top lies 0.79 eV below r²SCAN's, and its conduction-band bottom 0.54 eV above r²SCAN's, whose gap is 2.16 eV with the supercell's settings. HSE06 can make a gap this wide too narrow, and both limits too hopeful. In our tests the limits were up to 0.7 eV too hopeful in main-group oxides and nitrides, and the gaps fell shortest in salts, while those of titanates and a tantalate were about right. The chemical potentials are bounded by the crystal's competing phases, calculated in our DFT code with r²SCAN at 0 K, and by O₂ at 1000 K and 1 bar, with free energies from CODATA and the NIST-JANAF tables. Any lower form of its own formula is ignored.", "The remaining notes are on the crystal's structure and ground state.", "In our tests on thirteen oxides of pentavalent V, the gap in r²SCAN was from 13% narrower than the measured one to 30% wider, and more often wider."], "caution": "The crystal's structure or ground state is in some doubt; see the notes after the results.", "values": {"host_band_gap_eV": 3.49, "p_type_limit_above_valence_band_eV": null, "n_type_limit_below_conduction_band_eV": null, "growth_for_these_limits": "the best for each doping", "are_only_lower_bounds": true}, "structure": {"cell": {"a": 4.694, "b": 9.078, "c": 16.617, "beta": 91.62}, "sites": [["Rb", "4e", 0.1487, 0.1654, 0.4187], ["V", "4e", 0.1033, 0.0851, 0.1656], ["P", "4e", 0.3515, 0.0879, 0.7416], ["P", "4e", 0.4077, 0.7043, 0.9002], ["O", "4e", 0.0356, 0.0229, 0.8981], ["O", "4e", 0.0958, -0.0185, 0.7415], ["O", "4e", 0.1615, 0.739, 0.3459], ["O", "4e", 0.2846, 0.253, 0.2554], ["O", "4e", 0.3501, 0.1825, 0.0922], ["O", "4e", 0.3201, 0.6427, 0.9781], ["O", "4e", 0.4141, 0.5335, 0.7003], ["O", "4e", 0.4647, 0.0686, 0.6516]], "relaxed_in": "r²SCAN", "starting_structure": "a measured one from the Crystallography Open Database"}, "ground_state": {"method": "r²SCAN", "program": "our DFT code", "energy_above_hull_meV_per_atom": 0, "magnetic_order": "none"}, "notes_on_the_results": {"notes": ["The limits are from vacancies of Rb, V, P and O; the vacancy of a whole P₂O₇ ion; interstitial Rb, V, P and O; the antisites O on Rb, O on V, O on P, Rb on O, V on O, V on Rb and P on O. Of the sites of O, only three were calculated. Net charges are in brackets, with any spin. With its electrons paired, each is taken at its usual charges, or, if it has none, at growing charges of both signs, up to one that is too great for it, and beyond 4 only as far as its ions' full charges lead. Unpaired electrons are tried where one of those states has a level for them. A listed state needn't be the defect's stable one anywhere in the gap, and at a high charge may include carriers that the host traps beside it. No molecular ion was calculated as an interstitial. The supercell has 96 atoms, and its images lie 9.4 Å apart. There, at one mean-value k-point, away from Γ, VASP relaxed 156 defect structures with PBEsol, and then, with r²SCAN, each defect's best at each charge that it held. A relaxation stops, often at its first step in the second functional, once it is predicted to gain under 4 meV more in the first or 8 meV in the second, and that gain is counted. One that runs out of steps may have up to 50 meV left. The size correction (after Kumagai and Oba) uses a static permittivity of 5.5 to 11.6 by axis.", "p-type limit: not settled, since a calculation gave no energy for the P₂O₇ vacancy (4+), interstitial V (5+) and V on Rb (4+) and the whole cell rearranged around interstitial P (5+), one form of Rb on O (3+) and P on O (5+), which might pin first. The structures that did settle put it at 1.54 eV or more, counted from the valence-band top into the gap. With the Fermi level at that value, interstitial Rb (+) costs nothing. This is with chemical potentials, counted from the elements at 0 K, of −4.05 eV for Rb, −6.82 eV for V, −4.89 eV for P and −1.10 eV for O, in equilibrium with O₂ gas at 1000 K and 1 bar, solid RbPO₃ from the Materials Project and solid VP₂O₇ from Alexandria. The limit depends on how stable solid VP₂O₇ really is, for which only a predicted structure was used.", "In that growth, with the Fermi level at the valence-band top, the formation energies, in the order in which the donors would pin it, are −1.54 eV for interstitial Rb (+), −1.34 eV for the O vacancy (+, spin 1/2), −2.62 eV for Rb on O (2+, spin 1/2), −3.76 eV for Rb on O (3+), −2.35 eV for the O vacancy (2+), 2.29 eV for P on O (3+), 3.00 eV for P on O (2+, spin 1/2), 4.45 eV for V on O (2+, spin 1/2), 2.72 eV for O on Rb (+), 5.69 eV for V on O (+, spin 2), 5.97 eV for P on O (+), 6.97 eV for O on P (+) and 8.16 eV for O on V (+). For Rb on O (+), a lower form of V on O (+, spin 2), V on O (3+), a lower form of P on O (+) and a lower form of P on O (3+) there is only a rough estimate from PBEsol, by which each would pin the Fermi level later. Interstitial Rb (+) has 7 O at 2.66 to 3.13 Å and 1 P at 3.24 Å.", "n-type limit: not settled, since a calculation gave no energy for the V vacancy (5−), the P vacancy (5−) and interstitial O (2−), which might pin first. The structures that did settle put it at −0.32 eV or more, counted from the conduction-band bottom into the gap. Only with the Fermi level at that value would the Rb vacancy (−) cost nothing. This is with chemical potentials, counted from the elements at 0 K, of −3.45 eV for Rb, −5.32 eV for V, −4.82 eV for P and −1.38 eV for O, in equilibrium with solid VO(PO₄) from the Materials Project, solid RbVP₂O₇ from the Materials Project and solid Rb₂VO(P₂O₇) from the Materials Project.", "In that growth, with the Fermi level at the conduction-band bottom, the formation energies, in the order in which the acceptors would pin it, are 0.32 eV for the Rb vacancy (−), 6.15 eV for O on P (2−, spin 1/2), 7.05 eV for O on V (2−, spin 1/2), 3.85 eV for O on Rb (−), 7.05 eV for O on P (−), 8.09 eV for P on O (−) and 8.40 eV for O on V (−, spin 1). Around the Rb vacancy (−), its 8 nearest O (at first 2.83 to 3.31 Å away) move about 0.05 Å outwards.", "The O vacancy (3+), O on Rb (3+), O on Rb (2+), O on V (3+), O on V (2+), O on P (3+), O on P (2+), Rb on O (4+), V on O (5+), V on O (4+), P on O (7+), P on O (4+) and P on O (6+) are left out, since each doesn't hold that charge here, and takes electrons from the valence band or from distant atoms. O on P (7−), Rb on O (−), V on O (−), V on O (3−), P on O (3−) and P on O (2−) are left out, since each doesn't hold that charge here, and gives electrons to the conduction band or to distant atoms. O on Rb (3−), O on V (3−), O on V (5−), O on V (7−), O on P (3−), O on P (5−), O on P (6−) and V on O (2−) are left out, since each gave no energy, so a limit may in truth lie deeper in the gap. Whether a defect holds a charge was tested only in PBEsol or r²SCAN, so a state that is left out might be held with the Fermi level between r²SCAN's band edge and HSE06's. V on P wasn't calculated, being neutral at the ions' usual charges. But such an added ion may take another charge, so a limit may be too hopeful. One of the runs for each of O on P (+), Rb on O (+), Rb on O (3+), V on O (3+), V on O (5+), P on O (5+), P on O (7+), O on Rb (−), O on P (7−), Rb on O (−), V on O (−), V on O (3−), P on O (−) and P on O (3−) gave no usable energy, so a cheaper form may have been missed.", "The remaining notes are on the crystal's structure and ground state.", "Learned potentials relaxed some other structures of this formula and put them higher, and DFT didn't calculate them, so one may still be lower."]}, "run_times": {"this_property": ["Our DFT code, r²SCAN single point (48 atoms, 16 k-points): 8 s on 16 vCPUs (AMD EPYC).", "Our DFT code, HSE06 single point (48 atoms, 20 k-points): 4.3 min on 32 vCPUs (Intel Xeon).", "Our DFT code, r²SCAN single point with band energies (48 atoms, 30 k-points, bands at 4 k-points): 14 s on 16 vCPUs (AMD EPYC).", "Our DFT code, r²SCAN DFPT Γ-point phonons, permittivity and Born charges with their ground state (48 atoms, 30 k-points, further k-points of its own for the field's response): 4.4 min on 16 vCPUs (AMD EPYC).", "pydefect, finite-size charge corrections, 134 runs: 2 to 4 s each on 4 vCPUs, summing to 6.2 min.", "Its runs, timed or not, include those on the perfect crystal, and any on an element, but not those behind its hull of competing phases."]}}